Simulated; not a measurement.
{"formula": "BaZrF6", "space_group": "Cmme", "property": "point defect", "of": {"defect": "interstitial Ba"}, "method": {"name": "HSE06 supercell at one k-point, with the atoms held where r²SCAN left them after a search in PBEsol, and corrected for its size", "program": "VASP 6.6.1, with our DFT code for the band gap and the permittivities, and pydefect 0.10.1 for the correction"}, "notes": ["Charges from +2 to 0 were calculated, in a supercell of 96 atoms whose images lie 10.9 Å apart. There, at one mean-value k-point, away from Γ, VASP relaxed seven defect structures with PBEsol, and then, with r²SCAN, the best at each charge that the defect held. A relaxation stops, often at its first step in the second functional, once it is predicted to gain under 4 meV more in the first or 8 meV in the second, and that gain is counted. One that runs out of steps may have up to 50 meV left. The size correction (after Kumagai and Oba) uses a static permittivity of 8.8 to 13.8 by axis.", "Only its likeliest places were calculated, so a lower one may have been missed.", "The remaining notes are on the crystal's structure and ground state.", "A real form can lie above another if it is made at high pressure or temperature. DFT can also misrank two forms, as r²SCAN puts rutile above anatase, and hcp Co above bcc.", "The gap of a halide in r²SCAN is typically 25 to 35% too narrow, by our tests."], "caution": "Some of these results are doubtful; see the notes after them.", "structure": {"cell": {"a": 7.626, "b": 11.514, "c": 5.464}, "sites": [["Ba", "4g", 0, 0.25, 0.4377], ["Zr", "4a", 0.25, 0, 0], ["F", "8m", 0, 0.0658, 0.1586], ["F", "16o", 0.1924, 0.1265, 0.7518]], "relaxed_in": "r²SCAN", "starting_structure": "a measured one from the Crystallography Open Database"}, "values": {"stable_charges": null, "transition_levels": null}, "ground_state": {"method": "r²SCAN", "program": "our DFT code", "energy_above_hull_meV_per_atom": 9, "magnetic_order": "none"}, "notes_on_the_results": {"notes": ["VASP then ran HSE06 on three of the defect's structures and on the perfect cell, with the atoms held. Those are the states that were stable in r²SCAN or might become so, and the hybrid hasn't tested any other charge. The valence-band top is the perfect cell's highest level, moved by r²SCAN's step from its k-point to the true top, and the gap of 8.7 eV is HSE06's by our DFT code.", "Its levels in HSE06 aren't settled, since not every run finished soundly.", "Counting from the valence-band top, the study from r²SCAN's energies, in the same gap, has (+2/+1) at 7.29 eV; (+1/0) at 7.67 eV.", "These further numbers aren't settled. By HSE06's own states, at +2 and 0, (+2/0) lies 1.09 eV below the conduction-band bottom.", "The remaining notes are on the crystal's structure and ground state.", "The crystal lies 9 meV per atom above another structure of this formula, a measured one (COD 2106543) in space group P2_1/c."], "on_the_method": {"known_error": "This sort of defect wasn't checked systematically, but donors' levels deeper than 0.1 eV were 0.3 eV from measured ones on average, and anion vacancies' 0.5 eV."}}, "run_times": {"this_property": ["Our DFT code, r²SCAN single point (16 atoms, 48 k-points): 11 s on 4 vCPUs (AMD EPYC).", "Our DFT code, HSE06 single point with band energies (16 atoms, 36 k-points, bands at 3 k-points): 67 s on 16 vCPUs (AMD EPYC).", "Our DFT code, r²SCAN single point with band energies (16 atoms, 90 k-points, bands at 4 k-points): 16 s on 4 vCPUs (AMD EPYC).", "Our DFT code, r²SCAN DFPT Γ-point phonons, permittivity and Born charges with their ground state (16 atoms, 48 k-points, further k-points of its own for the field's response): 29 s on 16 vCPUs (AMD EPYC).", "pydefect, finite-size charge corrections, 8 runs: 2 to 4 s each on 4 vCPUs (AMD EPYC), summing to 21 s.", "Its runs, timed or not, include those on the perfect crystal, and the semilocal search for the defect's structures."]}}